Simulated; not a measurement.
{"material": "perovskite CaTiO₃ with 2 Ta for Ti and 1 Ca vacancy in 8 formula units, in the lowest arrangement found, stress-free", "wanted": "its permittivity, soft modes and gap, as a capacitor's dielectric", "series": ["perovskite ATiO₃ with 2 Ta for Ti and 1 A vacancy in 8 formula units, in the lowest arrangement found, stress-free: A changes", "perovskite CaTiO₃ with 2 M for Ti and 1 Ca vacancy in 8 formula units, in the lowest arrangement found, stress-free: M changes"], "method": "Plane-wave PAW DFT in VASP 6.6.1 (a patched build, r10), at 0 K and without spin, in a neutral periodic cell, Ca₇Ti₆Ta₂O₂₄. It has a cutoff of 600 eV, mostly the GW potentials, a correction for Pulay stress, and 8 k-points, moved a quarter of a step off Γ. The learned potential PET-MAD relaxed all 3 distinct arrangements of the added and missing atoms. It then searched for distortions from 40 shaken starts, and PBEsol relaxed its lowest 3 minima and went on from the lowest. Each functional relaxed the atoms and the lattice itself, and went on downhill wherever a vibration at Γ was unstable, alone or with a strain, whose stiffness was taken from the learned potential. So only distortions with this cell's period were tried. Force constants are by central differences: along all 114 directions in PBEsol, and along the soft and polar ones (23 in r²SCAN+rVV10 and 24 in the LDA) in the others, with PBEsol's between the rest. Optical permittivities and Born charges are by perturbation theory, which VASP doesn't have for meta-GGAs. So each permittivity that is labelled r²SCAN+rVV10 has that functional's structure and forces, but PBEsol's optical part and Born charges on that structure. For fields of 1 MV/cm, the atoms are relaxed at fixed strain under the field's forces on their zero-field Born charges, with the symmetry that the field leaves. Gaps are on a finer mesh through Γ. A hybrid's is for the r²SCAN+rVV10 structure, as PBEsol's gap there plus the hybrid's change from it on a coarse mesh. The dielectric-dependent hybrid is PBE0 with its share of exact exchange set to 1 over PBEsol's mean optical permittivity there.", "definitions": "Permittivities are relative and at fixed strain, for one domain with classical ions at 0 K, and have no part from moving walls, hopping defects or carriers. a, b and c are the conventional axes of the ideal perovskite structure, as this cell deforms them. Where it shears them, values along a, b and c are along the three perpendicular directions that lie nearest to them. A mean is a third of the trace. A numerical range is for every force constant being 0.1 eV/Å² stiffer or softer, and a permittivity is given as over a value where a direction that carries a dipole is too flat to resolve. The permittivity between two fields is the change in electric displacement over the change in field, each applied to the relaxed cell. An axis's soft mode is the lowest transverse vibration that gives at least a tenth of the ions' permittivity along it, or else the one that gives most. Where several give about a tenth, a slight change in the forces can change which that is. A negative frequency is an imaginary one. A polar distortion is one that allows a polarisation which the ions on their ideal sites wouldn't, and may be only a dopant's off-centring. Shifts are from the nearest ideal sites, less the anions' mean shift. Their polarisation has no part from the electrons, and includes that of the atoms that move around a dopant or vacancy, which isn't ferroelectricity. Space groups hold within 0.012 Å, and coordinations are Hoppe's effective ones. A cell's framework is the bonds of the cations on Ti's sites, up to 1.3 times each one's mean length. The cell counts as its phase while it keeps most of the ideal framework's bonds, gains few others, and keeps roughly its shape, so it may be tilted, distorted, or rebuilt around a dopant.", "known_errors": ["Against measurements, where the first method is judged by marks that were set beforehand. In these checks alone, a cell with any polar distortion counts as having a 1/ε of 0, since none of the measured crystals is ferroelectric.", "1/ε of titanates and KTaO₃ at room temperature, in r²SCAN+rVV10, PBEsol and the LDA: 5 values are off by a mean 46%, 61% and 32%, or with signs −43%, −61% and −12% (mark 20%). That misses. Scored again afterwards, with each polar cell's own permittivity: 5 values are off by a mean 36%, 42% and 32%, or with signs −33%, −41% and −12%.", "1/ε of rutile, titanates and BaZrO₃ under 50 K, in r²SCAN+rVV10, PBEsol and the LDA: 6 values are off by a mean 32%, 49% and 31%, or with signs −27%, −49% and −2.7% (mark 20%). That misses.", "1/ε between undoped oxides or their axes, in r²SCAN+rVV10, PBEsol and the LDA: 20 changes are off by 23%, 24% and 26% of their mean size (mark 50%); the sign is right in 20, 20 and 20 of 20 (mark 80%). That passes. Scored again afterwards, with each polar cell's own permittivity: 20 changes are off by 24%, 26% and 26% of their mean size; the sign is right in 20, 19 and 20 of 20.", "1/ε with doping or alloying, in rutile, perovskites and MgO, where Al in rutile has only a sign, in r²SCAN+rVV10, PBEsol and the LDA: 7 changes are off by 132%, 122% and 136% of their mean size (mark 50%); the sign is right in 8, 5 and 7 of 10 (mark 80%). That misses. Scored again afterwards, with each polar cell's own permittivity: 7 changes are off by 62%, 72% and 63% of their mean size; the sign is right in 8, 6 and 7 of 10.", "Whether a crystal, alloy or strained film is ferroelectric when cold, in r²SCAN+rVV10, PBEsol and the LDA: it's right in 17, 15 and 17 of 19 (mark 80%). That passes.", "SrTiO₃'s permittivity between ±1 MV/cm at room temperature, from a fit that is probably extrapolated, and which of two directions in rutile a field lowers more, in r²SCAN+rVV10, PBEsol and the LDA: 1 value is off by 39%, 54% and 17%, or with signs 39%, 54% and 17% (mark 30%); the sign is right in 1, 1 and 1 of 1 (mark 100%). That misses.", "Undoped oxides' soft modes at room temperature, in r²SCAN+rVV10, PBEsol and the LDA: 11 values are off by a mean 17%, 27% and 15%, or with signs −14%, −27% and −9% (mark 15%). That misses.", "Undoped oxides' lattice constants at room temperature, in r²SCAN+rVV10, PBEsol and the LDA: 12 values are off by a mean 0.2%, 0.3% and 1.2%, or with signs −0.2%, −0.3% and −1.2% (mark 0.5%). That passes.", "Undoped oxides' optical permittivity, which for the first method is PBEsol's on its structure, in r²SCAN+rVV10, PBEsol and the LDA: 7 values are off by a mean 15%, 16% and 15%, or with signs 15%, 16% and 15% (mark 10%). That misses.", "Undoped oxides' gaps, mostly optical ones, in HSE06, the dielectric-dependent hybrid, r²SCAN+rVV10, PBEsol and the LDA: 18 values are off by a mean 8%, 6%, 29%, 42% and 40%, or with signs −2.6%, 3.0%, −29%, −42% and −40% (mark 10%); 11 changes are off by 38%, 20%, 38%, 48% and 43% of their mean size (mark 50%); the sign is right in 10, 11, 10, 9 and 10 of 11 (mark 80%). That passes.", "Undoped CaTiO₃'s permittivity in r²SCAN+rVV10 is about 290 to 590 along its axes, against a measured 170 at room temperature (quoted by Železný and others).", "A ferroelectric cell's permittivity is that of one frozen domain. So a dopant or strain that makes it more polar can lower it here, and yet raise it at room temperature, by bringing the Curie point nearer. No such permittivity has a check against measurements.", "A finer k-mesh moved a soft mode's force constant by up to 0.1 eV/Å² in rutile, anatase and SrTiO₃, which is about 3% of a permittivity of 100, and 30% of one of 1,000. Equivalent axes can differ by as much. Four cases were repeated whole on finer meshes, which moved their gaps by under 1%.", "In the first 63 repeats in Quantum ESPRESSO, with other potentials, PBEsol's 1/ε differed by a median 3%. Soft crystals differed more: KTaO₃'s permittivity was about 330 here and 2,500 there, and BaO's 109 and 75.", "A doped cell is one arrangement, and not an average over them. So the arrangement, and the cell's shape, can decide the sign of a change, and of a trend with the share.", "The learned potential slightly favours polar forms. Of the first 135 cells that were searched again from another seed, two ended lower, by 1 and 4 meV per formula unit. "], "doubts": ["Some of these results are doubtful; see the notes after them."], "static_permittivity_along_a_b_c": {"r²SCAN+rVV10": [108, 52.7, 117], "PBEsol": [124, 54.0, 133], "LDA": [96.8, 53.2, 93.6]}, "mean_static_permittivity": {"r²SCAN+rVV10": 92.8, "PBEsol": 104, "LDA": 81.2}, "principal_static_permittivities": {"r²SCAN+rVV10": [52.7, 106, 119], "PBEsol": [54.0, 122, 134], "LDA": [53.2, 91.0, 99.5]}, "optical_permittivity_along_a_b_c": {"PBEsol on the r²SCAN+rVV10 structure": [5.89, 5.76, 5.82], "PBEsol": [5.87, 5.74, 5.81], "LDA": [5.97, 5.88, 5.88]}, "along c (the most polarisable axis in PBEsol)": {"static_permittivity's_numerical_range": {"r²SCAN+rVV10": [111, 125], "PBEsol": [124, 143], "LDA": [89.6, 98.1]}, "permittivity_between_fields_of_±1_MV_per_cm": {"r²SCAN+rVV10": 102, "PBEsol": 110, "LDA": 87.6}, "polarisation_gained_in_each_field_uC_per_cm2": {"r²SCAN+rVV10": [8.62, 9.32], "PBEsol": [9.22, 10.17], "LDA": [7.4, 7.94]}, "energy_stored_in_each_field_J_per_cm3": {"r²SCAN+rVV10": [4.01, 4.4], "PBEsol": [4.21, 4.71], "LDA": [3.54, 3.87]}}, "soft_mode_along_a_b_c_per_cm": {"r²SCAN+rVV10": [82, 216, 109], "PBEsol": [75, 240, 97], "LDA": [99, 219, 118]}, "its_share_of_the_ions'_permittivity": {"r²SCAN+rVV10": [0.14, 0.1, 0.16], "PBEsol": [0.25, 0.08, 0.13], "LDA": [0.15, 0.2, 0.23]}, "the_cell's_lowest_and_highest_optical_vibration_per_cm": {"PBEsol": [74, 850]}, "gap_eV": {"r²SCAN+rVV10": 2.85, "PBEsol": 2.48, "LDA": 2.46, "HSE06": 4.01, "dielectric-dependent hybrid": 4.03}, "dielectric-dependent_hybrid's_share_of_exact_exchange": 0.172, "space_group": {"r²SCAN+rVV10": "P1, with a polar distortion", "PBEsol": "P1, with a polar distortion", "LDA": "P1, with a polar distortion"}, "a_b_c_A": {"r²SCAN+rVV10": [3.82, 3.847, 3.82], "PBEsol": [3.816, 3.846, 3.817], "LDA": [3.778, 3.804, 3.783]}, "angles_deg": {"r²SCAN+rVV10": [88.9, 89.8, 90.0], "PBEsol": [88.8, 89.9, 90.0], "LDA": [88.7, 89.8, 90.0]}, "volume_per_formula_unit_A3": {"r²SCAN+rVV10": 56.12, "PBEsol": 55.99, "LDA": 54.36}, "mean_polar_shift_of_Ti_along_a_b_c_A": {"r²SCAN+rVV10": [-0.02, 0.086, 0.017], "PBEsol": [-0.023, 0.09, 0.018], "LDA": [-0.015, 0.075, 0.016]}, "polarisation_of_the_ions'_shifts_by_formal_charges_uC_per_cm2": {"r²SCAN+rVV10": 13.7, "PBEsol": 14.3, "LDA": 12.7}, "mean_angle_at_the_anions_that_join_octahedra_deg": {"r²SCAN+rVV10": 154.1, "PBEsol": 153.7, "LDA": 153.0}, "what_explains_them_in_r²SCAN+rVV10": {"by_element": {"Ca": {"mean_bond_A": 2.465, "shortest_bond_A": 2.322, "coordination": 7.7, "largest_shift_A": 0.36, "mean_PBEsol_born_charge_along_a_b_c_e": [2.42, 2.48, 2.42]}, "Ta": {"mean_bond_A": 1.976, "shortest_bond_A": 1.909, "coordination": 5.9, "largest_shift_A": 0.09, "mean_PBEsol_born_charge_along_a_b_c_e": [7.6, 7.81, 7.64]}, "Ti": {"mean_bond_A": 1.946, "shortest_bond_A": 1.795, "coordination": 5.7, "largest_shift_A": 0.15, "mean_PBEsol_born_charge_along_a_b_c_e": [6.88, 6.41, 6.65]}, "O": {"largest_shift_A": 0.52, "mean_PBEsol_born_charge_along_a_b_c_e": [-3.06, -2.98, -3.0]}}, "framework's_bonds": {"ideal": 48, "lost": 0, "new": 0}, "valence_edge": {"over_the_mean_potential_at_the_oxygen_cores_eV": 122.03, "elements'_shares": {"O": 0.95}}, "conduction_edge": {"over_the_mean_potential_at_the_oxygen_cores_eV": 124.88, "elements'_shares": {"Ti": 0.92, "O": 0.05}}}, "changes": {"from": "perovskite CaTiO₃, stress-free", "1000 over the mean static permittivity": {"r²SCAN+rVV10": 8.8, "PBEsol": 9.5, "LDA": 7.1, "methods_agree_on_the_sign": "yes", "note": "In PBEsol this change is only an estimate, since a direction in the cell that it's compared with is too flat to resolve. With a force constant of 0.02 eV/Å² there, 1000 over that cell's permittivity is 0.2, but it could be from 0 to 0.9."}, "the permittivity between fields of ±1 MV/cm along the most polarisable axis": {"r²SCAN+rVV10": -89.0, "PBEsol": -98.0, "LDA": -61.4, "methods_agree_on_the_sign": "yes"}, "the gap, in eV": {"r²SCAN+rVV10": 0.01, "PBEsol": 0.05, "LDA": 0.04, "HSE06": 0.04, "dielectric-dependent hybrid": 0.17, "methods_agree_on_the_sign": "too close to tell"}}, "r²SCAN+rVV10_structure": {"cell_A": [[7.64, 0.0, 0.011], [0.0, 7.693, 0.073], [0.011, 0.073, 7.639]], "fractional_positions": {"Ca": "0.9979 0.0095 0.0241; 0.0010 0.0209 0.5212; 0.9994 0.5396 0.0161; 0.0000 0.5250 0.5217; 0.4966 0.9681 0.9756; 0.5005 0.9754 0.4905; 0.5021 0.4969 0.4722", "Ta": "0.2549 0.2561 0.2428; 0.7436 0.2533 0.7560", "Ti": "0.2481 0.2634 0.7550; 0.2527 0.7529 0.2500; 0.2470 0.7567 0.7481; 0.7488 0.2656 0.2450; 0.7523 0.7618 0.2538; 0.7394 0.7441 0.7545", "O": "0.2873 0.1918 0.9968; 0.0001 0.2786 0.1886; 0.2097 0.9990 0.2922; 0.2012 0.2858 0.4973; 0.9998 0.1953 0.7808; 0.2869 0.9944 0.7068; 0.2161 0.7898 0.0002; 0.0024 0.7082 0.2740; 0.2839 0.5016 0.2151; 0.2839 0.7052 0.4990; 0.0013 0.7774 0.7093; 0.1986 0.4924 0.7835; 0.7112 0.1917 0.0020; 0.5019 0.2207 0.3046; 0.7939 0.9963 0.2929; 0.7974 0.2856 0.4986; 0.4973 0.2880 0.7019; 0.7121 0.9971 0.7089; 0.7858 0.7882 0.9998; 0.5008 0.8010 0.2334; 0.7221 0.4965 0.2201; 0.7190 0.7056 0.5013; 0.5016 0.7243 0.7802; 0.8014 0.4964 0.7860"}}, "notes_on_the_results": {"doubts": ["In r²SCAN+rVV10, PBEsol and the LDA the cell is polar, so its permittivity may be a frozen ferroelectric's, and far from that at room temperature."]}, "run_times": ["a search with the learned potential PET-MAD (39 atoms): 292 s on 16 vCPUs (AMD EPYC).", "PBEsol relaxation in VASP, 4 runs (39 atoms): 282 to 488 s each on 32 vCPUs (AMD EPYC).", "PBEsol forces on displaced atoms in VASP, 13 runs (39 atoms): 1,150 to 2,276 s each on 32 vCPUs (AMD EPYC, Intel Xeon).", "r²SCAN+rVV10 relaxation in VASP (39 atoms): 893 s on 32 vCPUs (AMD EPYC).", "PBEsol permittivity and Born charges by perturbation theory in VASP, 2 runs (39 atoms): 1,323 to 1,389 s each on 32 vCPUs (AMD EPYC, Intel Xeon).", "r²SCAN+rVV10 forces on displaced atoms in VASP, 11 runs (39 atoms): 726 to 1,835 s each on 32 vCPUs (AMD EPYC, Intel Xeon).", "r²SCAN+rVV10 relaxation under constant forces in VASP, 3 runs (39 atoms): 566 to 1,399 s each on 32 vCPUs (AMD EPYC, Intel Xeon).", "r²SCAN+rVV10 levels on a fine mesh in VASP (39 atoms): 808 s on 32 vCPUs (AMD EPYC).", "PBEsol relaxation under constant forces in VASP, 2 runs (39 atoms): 630 to 674 s each on 32 vCPUs (AMD EPYC).", "PBEsol levels on a fine mesh in VASP, 2 runs (39 atoms): 565 to 683 s each on 32 vCPUs (AMD EPYC).", "LDA relaxation in VASP (39 atoms): 378 s on 32 vCPUs (Intel Xeon).", "LDA forces on displaced atoms in VASP, 4 runs (39 atoms): 312 to 2,058 s each on 32 vCPUs (AMD EPYC, Intel Xeon).", "LDA permittivity and Born charges by perturbation theory in VASP (39 atoms): 981 s on 32 vCPUs (AMD EPYC).", "LDA relaxation under constant forces in VASP, 2 runs (39 atoms): 223 to 329 s each on 32 vCPUs (AMD EPYC, Intel Xeon).", "LDA levels on a fine mesh in VASP (39 atoms): 387 s on 32 vCPUs (Intel Xeon).", "HSE06 single point in VASP (39 atoms): 2,703 s on 32 vCPUs (AMD EPYC).", "dielectric-dependent hybrid single point in VASP (39 atoms): 1,050 s on 32 vCPUs (AMD EPYC)."]}